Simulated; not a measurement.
{"formula": "CsBe2PH2", "space_group": "Cmcm", "property": "band gap", "method": {"name": "HSE06, without phonons or spin–orbit coupling, but for the values that name the coupling", "program": "dft", "known_error": "In our tests on 150 semiconductors to which it gave 1 to 4 eV, HSE06 missed the measured gap by 0.3 eV on average, and was up to about 1 eV too narrow in ionic ones."}, "notes": ["Coordinates of k are in the reciprocal axes of the conventional cell."], "values": {"band_gap_eV": 3.25, "gap_type": "indirect", "valence_top_at": "Γ", "conduction_bottom_at": "zone-boundary point k = (0, 1, 0)", "least_direct_gap_eV": 3.28, "least_direct_gap_at": "zone-boundary point k = (0, 1, 0)", "band_gap_with_spin_orbit_eV": 3.25}, "structure": {"cell": {"a": 7.384, "b": 13.196, "c": 4.383}, "sites": [["Cs", "4c", 0, 0.1755, 0.25], ["Be", "8e", 0.345, 0, 0], ["P", "4c", 0, 0.612, 0.25], ["H", "8g", 0.2241, 0.9573, 0.25]], "relaxed_in": "r²SCAN", "starting_structure": "a calculated one from the Alexandria database"}, "ground_state": {"method": "r²SCAN", "program": "dft", "energy_above_hull_meV_per_atom": 0, "band_gap_eV": 2.84, "magnetic_order": "none"}, "notes_on_the_results": {"notes": ["Spin–orbit coupling doesn't change the gap in r²SCAN on this structure, and so is taken not to change HSE06's."]}, "run_times": {"this_property": ["HSE06 single point with band energies (12 atoms, 54 k-points, bands at 4 k-points): 9 s on 16 vCPUs (AMD EPYC).", "r²SCAN+SOC single point with band energies (12 atoms, 54 k-points, with a search for the band edges over many further k-points): 5 s on 16 vCPUs (AMD EPYC).", "Together these used 3.7 vCPU-minutes.", "Of these, the runs added for a study of the band edges with spin–orbit coupling (methods run: r²SCAN+SOC) used 80 vCPU-seconds.", "A calculation may also rest on runs that weren't added for it."]}}